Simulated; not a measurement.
{"film": "amorphous Ga–Zn oxide (Ga:Zn = 1:5)", "defect": "one added H", "method": "Plane-wave PAW DFT in VASP 6.6.1, with the potentials In_d, Ga_d_GW, Zn, O and H, at 450 eV, in a periodic amorphous cell of about 72 metal atoms, made self-consistent at the one k-point (¼, ¼, ¼). Each run begins with a rough one in PBEsol, which in a charged cell gives a BRMIX warning, as it starts from neutral atoms. Every run is a single point at a structure that r²SCAN relaxed in our DFT code, in a cell that a learned potential had quenched. A defect's structure is a minimum from a search about one site. It needn't be the lowest there, nor its charge the stable one. The cell has one defect for about 100 O, and a uniform background cancels any charge. Its O are matched to the perfect film's by the least movement, which also names any vacant site, and a distance from the defect is from the nearest of that site and its H. The O K edge is the absorption of X-rays by one O's 1s electron, in the dipole approximation, as the mean of three polarisations. The cell is made self-consistent, without spin, with a whole 1s electron or half of one taken from that O and from the cell, in the meta-GGA r²SCAN or LAK. With that density held, the empty levels are found at four special k-points. A line's energy is its level, plus the cost in total energy of the whole hole in the same functional, plus one constant for each method, which puts crystalline ZnO's highest peak at 537.6 eV, the median of seven published spectra, which span 1.1 eV. Lines are Gaussians, 1 eV wide at half height, and there are no vibrations or excitations of a second electron. Everything is for 528 to 548 eV. The edge is where the cross-section first reaches 0.25 Mb, the mean energy is weighted by it, and a peak is a maximum that stands out by 3% of the highest. An initial-state shift is the depth of r²SCAN's 1s level with no hole, less the mean in the perfect cell. For that, the levels of the half of the atoms that lie furthest from the defect are aligned with the perfect cell's. The O is the hydroxyl's, or at a vacancy the one within 4 Å whose level the vacancy changes most, up or down. It's compared with the O at the same site of the perfect film. A film's spectrum would be the mean over all its O. The initial-state shifts aren't corrected for the charged defect's periodic images or background. In, Ga and Zn count as bonded to O within 2.65, 2.35 and 2.5 Å, and to H within 2.45, 2.2 and 2.25, and H to O within 1.3.", "film's_making": "The film is modelled by 7 cubic, periodic and stoichiometric cells of 150 atoms, with no surface and no hydrogen of their own. A learned potential cooled each from a melt, at 30 K/ps from 1,900 to 700 K, at no pressure. Most compositions were cooled more slowly, but those like this one then tend to crystallise. 1 more of this film's cells was dropped for beginning to crystallise. r²SCAN relaxed the cells to zero pressure, though a cube keeps a shear stress of about 1 GPa, and aged them: it put a vacancy (neutral, and +2) or a proton at each O, or a hydride beside each metal atom, relaxed, undid that and relaxed again, and kept any form that was over 0.04 eV lower with no O–O or metal–metal bond. A wider search can still find lower ones. A sputtered or ALD film isn't made so, and its structure may differ.", "known_errors": "At three sites in r²SCAN with a whole hole, a 3×3×3 mesh in place of the four k-points changed the cross-section by 1% on average, and moved the edge and peaks by at most 0.1 eV, though a faint peak can come or go. No larger cell was tried, and no second code has repeated a spectrum.", "lab_check": "Six measured peaks of crystalline β-Ga₂O₃, In₂O₃ and Mg(OH)₂ were compared with our nearest ones. On the scale that we had fixed beforehand, from the highest peaks of ZnO and MgO, r²SCAN's with a whole hole were 1.0 eV off on average, or 30% of the peaks' spacing, which misses our bar of 15%. That matched different peaks of MgO, so after seeing the spectra we set the scale here on ZnO alone. On it the miss is 0.5 eV (15%) with a whole hole in either functional, which is no fresh test. Half a hole does as well on the oxides, but gives no separate first peak in the hydroxide. The heights weren't checked, and we found no measured spectrum of a film like these or of a defect.", "series": "O K edges: added H atoms in amorphous Ga–Zn oxide (Ga:Zn = 1:5)", "cell": {"name": "cell 4, site 130", "atoms_with_no_defect": "Ga12 Zn60 O78", "side_Å": 12.46, "film's_density_g/cm³": 5.27}, "charge": "+1", "hydrogen_is": "a hydroxyl", "atoms_within_4_Å_of_the_defect_or_described_below,_by_their_numbers_in_this_cell,_xyz_in_Å": "H 150: 0.00 0.00 0.00; O 74: 0.39 -0.89 -0.02; Zn 49: 2.23 -0.60 0.85; Zn 52: -0.34 -1.54 -1.92; Ga 11: -0.75 -2.31 1.12; O 82: -2.61 1.11 0.38; Zn 65: -1.92 0.24 2.17; O 89: -0.60 -1.16 2.63; O 133: 3.00 0.73 -0.37; O 81: -1.62 -2.61 -0.50; Zn 70: -2.56 1.22 -1.59; O 109: -0.96 2.10 -2.33; O 130: -2.35 -0.72 -2.23; O 106: 0.33 -0.37 -3.34; Zn 41: -1.81 2.79 1.00; O 145: 2.31 -0.07 2.73; O 148: 0.54 -3.58 1.04; O 101: -1.56 2.02 2.78; Zn 23: 3.33 -0.51 -1.82; O 128: -0.49 3.87 0.17; O 83: 2.64 -2.45 -1.72", "about_this_form": ["A wider search in r²SCAN has since found a lower form at this site and charge."], "O": "atom 74", "is": "a hydroxyl's O", "neighbours_(and_how_many_O_each_metal_has)": "Zn at 2.06 Å (4 O), Zn at 2.14 Å (5 O), Ga at 2.15 Å (5 O); H at 0.970 Å", "from_the_defect_Å": 0.97, "in_the_perfect_film": "Ga at 1.85 Å (4 O), Zn at 1.93 Å (4 O), Zn at 1.93 Å (4 O)", "moved_from_there_Å": 0.18, "initial-state_shift_in_r²SCAN_eV": 1.47, "of_which_the_change_from_the_perfect_film_eV": 1.55, "absorption_in_the_perfect_film": {"cross-section_in_Mb_at_every_0.5_eV_from_528_eV": {"r²SCAN, whole hole": "0.00 0.00 0.00 0.00 0.00 0.00 0.02 0.08 0.22 0.42 0.58 0.73 0.86 0.96 1.03 0.99 0.86 0.83 0.90 1.00 0.97 0.79 0.57 0.44 0.45 0.44 0.39 0.36 0.35 0.35 0.36 0.34 0.33 0.34 0.35 0.34 0.34 0.36 0.38 0.43 0.46", "r²SCAN, half a hole": "0.00 0.00 0.00 0.00 0.00 0.02 0.06 0.15 0.26 0.38 0.50 0.61 0.70 0.81 0.94 1.03 1.04 1.05 1.05 1.08 1.19 1.09 0.80 0.72 0.69 0.59 0.51 0.46 0.45 0.47 0.44 0.41 0.40 0.41 0.40 0.39 0.39 0.40 0.45 0.48 0.49", "LAK, whole hole": "0.00 0.00 0.00 0.00 0.00 0.00 0.02 0.10 0.25 0.44 0.60 0.76 0.90 0.97 1.00 0.92 0.80 0.79 0.88 0.97 0.92 0.73 0.53 0.42 0.44 0.43 0.38 0.35 0.34 0.34 0.35 0.33 0.32 0.33 0.35 0.34 0.34 0.36 0.38 0.41 0.44"}, "peaks_in_eV_(and_Mb)": {"r²SCAN, whole hole": "535.1 (1.03), 537.7 (1.01)", "r²SCAN, half a hole": "538.1 (1.20)", "LAK, whole hole": "534.9 (1.00), 537.6 (0.98)"}, "edge_eV": {"r²SCAN, whole hole": 532.07, "r²SCAN, half a hole": 531.94, "LAK, whole hole": 532.0}, "mean_energy_eV": {"r²SCAN, whole hole": 538.58, "r²SCAN, half a hole": 538.88, "LAK, whole hole": 538.51}}, "absorption_with_the_defect": {"cross-section_in_Mb_at_every_0.5_eV_from_528_eV": {"r²SCAN, whole hole": "0.00 0.00 0.00 0.00 0.00 0.00 0.00 0.00 0.01 0.06 0.21 0.37 0.60 0.92 1.19 1.32 1.29 1.17 1.10 0.94 0.71 0.58 0.60 0.67 0.77 0.83 0.80 0.65 0.57 0.53 0.45 0.37 0.35 0.36 0.37 0.34 0.31 0.33 0.37 0.39 0.42", "r²SCAN, half a hole": "0.00 0.00 0.00 0.00 0.00 0.00 0.00 0.00 0.00 0.02 0.07 0.18 0.35 0.54 0.75 0.99 1.12 1.15 1.23 1.20 1.04 0.90 0.80 0.77 0.85 0.99 0.98 0.94 0.89 0.75 0.59 0.51 0.48 0.48 0.45 0.39 0.40 0.42 0.42 0.45 0.48", "LAK, whole hole": "0.00 0.00 0.00 0.00 0.00 0.00 0.00 0.00 0.01 0.12 0.35 0.47 0.64 0.89 1.12 1.25 1.25 1.14 1.04 0.90 0.67 0.54 0.57 0.66 0.75 0.79 0.77 0.63 0.54 0.51 0.45 0.37 0.34 0.34 0.35 0.34 0.32 0.32 0.36 0.38 0.41"}, "peaks_in_eV_(and_Mb)": {"r²SCAN, whole hole": "535.6 (1.33), 540.6 (0.83)", "r²SCAN, half a hole": "537.2 (1.24), 540.7 (1.00)", "LAK, whole hole": "535.8 (1.27), 540.6 (0.79)"}, "edge_eV": {"r²SCAN, whole hole": 533.11, "r²SCAN, half a hole": 533.73, "LAK, whole hole": 532.79}, "mean_energy_eV": {"r²SCAN, whole hole": 539.1, "r²SCAN, half a hole": 539.87, "LAK, whole hole": 539.01}}, "change_from_the_perfect_film_eV": {"edge": {"r²SCAN, whole hole": 1.04, "r²SCAN, half a hole": 1.79, "LAK, whole hole": 0.79}, "mean energy": {"r²SCAN, whole hole": 0.53, "r²SCAN, half a hole": 0.99, "LAK, whole hole": 0.5}}, "run_times": ["r²SCAN ground state, with core levels and field gradients, in VASP, 2 runs (150 to 151 atoms): 479 to 489 s each on 16 vCPUs (AMD EPYC, Intel Xeon).", "r²SCAN single point with a core hole, and its absorption at that density, in VASP, 2 runs (150 to 151 atoms): 1,216 to 1,454 s each on 16 vCPUs (AMD EPYC, Intel Xeon).", "r²SCAN single point with half a core hole, and its absorption at that density, in VASP, 2 runs (150 to 151 atoms): 1,369 to 1,706 s each on 16 vCPUs (AMD EPYC, Intel Xeon).", "LAK single point with a core hole, and its absorption at that density, in VASP, 2 runs (150 to 151 atoms): 1,279 to 2,252 s each on 16 vCPUs (AMD EPYC, Intel Xeon).", "LAK ground state, with core levels and field gradients, in VASP, 2 runs (150 to 151 atoms): 336 to 1,594 s each on 16 vCPUs (AMD EPYC, Intel Xeon)."]}